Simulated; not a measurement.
{"formula": "Y4BBr6", "space_group": "C2/c", "property": "electric field gradients and quadrupole couplings", "method": {"name": "r²SCAN+rVV10", "program": "dft", "known_error": "In our tests on 74 crystals, none a known magnet or with a U, 83 quadrupole couplings lay typically 10% from the measured ones, but small ones can be far off, and in four salts with nearly degenerate d orbitals Fe's Mössbauer splittings were mostly 1.6 to 3 times too large."}, "notes": ["The gradients are for atoms at rest. Vzz is the tensor's principal value of largest size. A coupling is the size of eQVzz/h, for the isotope's tabulated quadrupole moment Q (Stone, IAEA, INDC(NDS)-0833, 2021). A site's number counts its element's sites in the structure's order.", "The gradients are those of the magnetic state, whose order, uneven filling of the orbitals or slight distortion can give a site a gradient or an asymmetry that the structure's symmetry forbids. Where it makes a site's atoms differ, the largest is given. An NQR line leaves out the hyperfine field of that order, which would split it.", "The remaining notes are on the crystal's structure and ground state.", "Without a U, r²SCAN+rVV10 can turn an insulating oxide or halide with moments into a metal.", "r²SCAN+rVV10 can give a metal moments that are too large, or that the real one lacks, and can choose the wrong order."], "caution": "Some of these results are doubtful; see the notes after them.", "values": {"sites": {"Y1": {"Vzz_1e21_V_per_m2": 5.81, "asymmetry": 0.78}, "Y2": {"Vzz_1e21_V_per_m2": -6.43, "asymmetry": 0.37}, "Y3": {"Vzz_1e21_V_per_m2": 9.25, "asymmetry": 0.42}, "Y4": {"Vzz_1e21_V_per_m2": -5.66, "asymmetry": 0.17}, "B": {"Vzz_1e21_V_per_m2": -0.12, "asymmetry": 0.98, "isotope": "11B", "quadrupole_coupling_size_MHz": 0.119, "highest_NQR_line_MHz": 0.068}, "Br1": {"Vzz_1e21_V_per_m2": -12.2, "asymmetry": 0.83, "Vzz_axis": "at 89° to its shortest bond (to Y)", "isotope": "79Br", "quadrupole_coupling_size_MHz": 90.8, "highest_NQR_line_MHz": 50.3}, "Br2": {"Vzz_1e21_V_per_m2": -2.54, "asymmetry": 0.9, "Vzz_axis": "at 76° to its shortest bond (to Y)", "isotope": "79Br", "quadrupole_coupling_size_MHz": 18.9, "highest_NQR_line_MHz": 10.7}, "Br3": {"Vzz_1e21_V_per_m2": 6.89, "asymmetry": 0.52, "Vzz_axis": "towards a neighbouring Y", "isotope": "79Br", "quadrupole_coupling_size_MHz": 51.4, "highest_NQR_line_MHz": 26.8}, "Br4": {"Vzz_1e21_V_per_m2": -1.75, "asymmetry": 0.99, "isotope": "79Br", "quadrupole_coupling_size_MHz": 13.0, "highest_NQR_line_MHz": 7.51}, "Br5": {"Vzz_1e21_V_per_m2": -12.6, "asymmetry": 0.88, "Vzz_axis": "at 89° to its shortest bond (to Y)", "isotope": "79Br", "quadrupole_coupling_size_MHz": 94.2, "highest_NQR_line_MHz": 52.8}, "Br6": {"Vzz_1e21_V_per_m2": -7.34, "asymmetry": 0.21, "Vzz_axis": "along b", "isotope": "79Br", "quadrupole_coupling_size_MHz": 54.8, "highest_NQR_line_MHz": 27.6}}}, "structure": {"cell": {"a": 17.75, "b": 11.13, "c": 12.489, "beta": 97.72}, "sites": [["Y", "8f", 0.0312, 0.112, 0.0902], ["Y", "8f", 0.0358, 0.3511, 0.6062], ["Y", "8f", 0.0941, 0.1228, 0.8115], ["Y", "8f", 0.1676, 0.1212, 0.5497], ["B", "8f", 0.0372, 0.1254, 0.6064], ["Br", "8f", 0.0374, 0.3781, 0.1078], ["Br", "8f", 0.1093, 0.3838, 0.823], ["Br", "8f", 0.1113, 0.14, 0.3173], ["Br", "8f", 0.1815, 0.1319, 0.0318], ["Br", "8f", 0.1815, 0.3767, 0.5348], ["Br", "8f", 0.2463, 0.1206, 0.7548]], "relaxed_in": "r²SCAN+rVV10", "starting_structure": "a measured one from the Crystallography Open Database"}, "ground_state": {"method": "r²SCAN+rVV10", "program": "dft", "energy_above_hull_meV_per_atom": 0, "magnetic_order": "ferromagnetic", "kind_of_order_is_decided_in_this_method": false}, "notes_on_the_results": {"notes": ["By Löwdin's projections, Br1's p orbital along the axis of Vzz holds 1.88 electrons, and the two across it 1.77 each on average; Br5's p orbital along the axis of Vzz holds 1.87 electrons, and the two across it 1.76 each on average; Br6's p orbital along the axis of Vzz holds 1.86 electrons, and the two across it 1.78 each on average. These counts move charge from anions to cations, so they compare only between sites with like neighbours, and to about 0.03 electron. In our tests an imbalance of under 0.2 electron followed the gradient poorly.", "At Y1, Y2, Y3, Y4 and B, a coarser mesh of k-points may change the gradient by up to a quarter, or by 0.04 × 10²¹ V/m² where it is small.", "Where the asymmetry is near 1, Vzz's sign and axis say little.", "The remaining notes are on the crystal's structure and ground state.", "An estimate puts this formula's other structure higher. It rests on a stored DFT result in the DFT code's r²SCAN, shifted by a fit to the scale of the DFT code's r²SCAN+rVV10. Only the shift depends on a structure that a learned potential relaxed.", "The ground state's Fermi level lies about 0.5 eV above a gap of about 0.6 eV, with 4 electrons between them for every 44 atoms."]}, "run_times": {"this_property": ["r²SCAN+rVV10 single point with electric field gradients, 2 runs (44 atoms, spin-polarised): 2.5 min (48 k-points) and 4.5 min (90 k-points) on 16 vCPUs (AMD EPYC).", "r²SCAN+rVV10 single point (44 atoms, 72 k-points, spin-polarised): 4.5 min on 16 vCPUs (AMD EPYC).", "Together these used 3.1 vCPU-hours."]}}